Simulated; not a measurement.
{"formula": "CsRbGeOSeS", "space_group": "C2/m", "property": "Bader charges", "method": {"name": "r²SCAN+rVV10, with Bader's analysis of the density", "program": "our DFT code", "known_error": "In our tests on over 100 crystals, our DFT code's and VASP's mean charges of an element differed by 0.01 e in the median, and by about 0.3 e at most, in perchlorates, where our DFT code's match a calculation with all the electrons."}, "notes": ["A Bader charge is not an oxidation state: in a salt it's usually smaller, and in an alloy it also counts how the atoms share the space.", "Our own script averages the atoms' charges, and gives any maximum of the density on a bond between two like atoms of a non-metal or metalloid to those atoms.", "The remaining notes are on the crystal's structure and ground state.", "The gap in r²SCAN+rVV10 is typically 20 to 30% too narrow, by our tests."], "values": {"mean_charges_e": {"Cs": 0.83, "Rb": 0.82, "Ge": 1.73, "O": -1.3, "Se": -0.99, "S": -1.08}, "mean_basin_volumes_Å3": {"Cs": 38.9, "Rb": 30.8, "Ge": 12.1, "O": 19.1, "Se": 45.1, "S": 37.2}}, "structure": {"cell": {"a": 14.338, "b": 6.925, "c": 9.666, "beta": 129.78}, "sites": [["Cs", "4i", 0.0653, 0, 0.296], ["Rb", "4i", 0.3243, 0, 0.2162], ["Ge", "4i", 0.3936, 0, 0.8334], ["O", "4g", 0, 0.3163, 0], ["Se", "4i", 0.2124, 0, 0.7782], ["S", "4i", 0.3865, 0, 0.6042]], "relaxed_in": "r²SCAN+rVV10", "starting_structure": "a calculated one from the Open Quantum Materials Database"}, "ground_state": {"method": "r²SCAN+rVV10", "program": "our DFT code", "energy_above_hull_meV_per_atom": 21, "magnetic_order": "none"}, "run_times": {"this_property": ["Our DFT code, r²SCAN+rVV10 single point with Bader charges (12 atoms, 120 k-points): 21 s on 16 vCPUs (Intel Xeon)."]}}